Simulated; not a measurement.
{"formula": "SiP", "space_group": "Cmc2_1", "property": "one free layer's structure and bands, and the energy to peel it off the crystal", "method": {"name": "r²SCAN+rVV10, with HSE06 for the gap that is marked so", "program": "dft", "known_error": "In our tests its exfoliation energies lay within the wide scatter of measurements for three crystals and 35% under the one measurement for a fourth, the gaps of 11 monolayers were on average a fifth narrower than tunnelling spectra give on a substrate (which itself narrows them), and the ionisation energies of three dichalcogenides were within 0.15 eV of the usual values on a substrate, so that with the narrow gaps their affinities came out 0.4 to 0.6 eV too large, while wide-gap BN's ionisation energy was 1.5 eV too small. Those tests were all without HSE06."}, "notes": ["Here k is in the reciprocal vectors of the layer's cell.", "The layer's values leave out spin–orbit coupling.", "The layer was relaxed with about 14 Å of vacuum between its images, keeping its symmetry, and wasn't tested for distortions or unstable vibrations. Its cell is converged to about 0.3% by its stress, with any steps made between relaxations in fixed cells.", "The space group and the ground state are the bulk crystal's, as are the sizes of the errors in the later notes, though their warnings about the method hold for the layer too.", "The remaining notes are on the crystal's structure and ground state.", "The gap in r²SCAN+rVV10 is typically 20 to 30% too narrow, by our tests."], "caution": "Some of these results are doubtful; see the notes after them.", "structure": {"free_layer": {"layer_group_in_its_standard_setting": "c2/m11", "cell": {"a": 3.513, "b": 10.361, "gamma": 99.76}, "columns": ["element", "x", "y", "height_Å"], "atoms": [["Si", 0.8174, 0.6347, -1.28], ["Si", 0.1795, 0.3589, -1.063], ["Si", 0.4446, 0.8892, -0.296], ["Si", 0.5554, 0.1108, 0.296], ["Si", 0.8205, 0.6411, 1.063], ["Si", 0.1826, 0.3653, 1.28], ["P", 0.2706, 0.5412, -2.343], ["P", 0.9262, 0.8524, -1.691], ["P", 0.6153, 0.2305, -1.643], ["P", 0.3847, 0.7695, 1.643], ["P", 0.0738, 0.1476, 1.691], ["P", 0.7294, 0.4588, 2.343]], "relaxed_in": "r²SCAN+rVV10"}, "bulk_crystal": {"cell": {"a": 3.518, "b": 20.508, "c": 13.827}, "sites": [["Si", "4a", 0, 0.0599, 0], ["Si", "4a", 0, 0.1707, 0.0416], ["Si", "4a", 0, 0.2021, 0.6129], ["Si", "4a", 0, 0.205, 0.4438], ["Si", "4a", 0, 0.4326, 0.9288], ["Si", "4a", 0, 0.4356, 0.0981], ["P", "4a", 0, 0.0004, 0.6401], ["P", "4a", 0, 0.1138, 0.3521], ["P", "4a", 0, 0.2311, 0.9018], ["P", "4a", 0, 0.3106, 0.6423], ["P", "4a", 0, 0.3444, 0.1897], ["P", "4a", 0, 0.4589, 0.3993]], "relaxed_in": "r²SCAN+rVV10", "starting_structure": "a measured one from the Crystallography Open Database"}}, "values": {"exfoliation_energy_meV_per_Å2": 16.3, "exfoliation_energy_meV_per_atom": 49, "layer_band_gap_eV": 2.15, "layer_gap_is_direct": null, "layer_least_direct_gap_eV": 2.19, "layer_least_direct_gap_at": "a point near k = (0, 0.44)", "layer_band_gap_hse06_eV": 2.59, "layer_ionisation_energy_eV": 6.06, "layer_electron_affinity_eV": 3.91, "layer_magnetic_order": "none", "layer_thickness_between_outermost_nuclei_Å": 4.69, "layer_strain_when_freed_percent": {"least": -0.4, "greatest": -0.1}, "layer_spacing_in_the_crystal_Å": 6.91, "shortest_contact_between_layers_Å": 3.73}, "ground_state": {"method": "r²SCAN+rVV10", "program": "dft", "energy_above_hull_meV_per_atom": 0, "magnetic_order": "none"}, "notes_on_the_results": {"notes": ["The layer's gap comes out indirect, with its valence top at a point near k = (0.11, 0.44) and its conduction bottom at Γ, but by under 0.1 eV, too little for the method to settle.", "In HSE06, by the DFT code, at the same positions and without spin–orbit coupling, the layer's gap is 2.59 eV, direct or nearly so. The crystal's gap in HSE06 is 1.87 eV.", "The shortest contact between the crystal's layers is P–P, which may be partly a chemical bond, unlike those in the van der Waals crystals of our tests."]}, "run_times": {"this_property": ["r²SCAN+rVV10 single point, 3 runs: from 24 s (24 atoms, 42 k-points) to 50 s (12 atoms, 21 k-points, cell with vacuum) on 4 vCPUs, summing to 1.8 min.", "r²SCAN+rVV10 single point, 5 runs (24 atoms, 42 k-points): 13 to 24 s each on 16 vCPUs, summing to 87 s.", "r²SCAN+rVV10 relaxation in a fixed cell, 5 runs (12 atoms, 21 k-points, cell with vacuum): from 22 s (3 steps) to 42 s (4 steps) on 16 vCPUs, summing to 2.5 min.", "r²SCAN+rVV10 single point with band energies, 4 runs (12 atoms, 21 k-points, cell with vacuum): from 14 s (bands at 53 k-points) to 29 s (bands at 21 k-points) on 16 vCPUs (AMD EPYC), summing to 74 s.", "r²SCAN+rVV10 single point with band energies (12 atoms, 21 k-points, bands at 8 k-points, cell with vacuum): 31 s on 4 vCPUs (AMD EPYC).", "HSE06 single point with band energies, 2 runs (bands at 5 k-points): 2.6 min (12 atoms, 20 k-points) and 3.3 min (24 atoms, 40 k-points) on 32 vCPUs (Intel Xeon).", "Together these used 4.7 vCPU-hours."]}}